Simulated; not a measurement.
{"formula": "CuRhS2", "space_group": "P2_1/m", "property": "orbital make-up of the electronic states", "method": {"name": "r²SCAN, with Löwdin's projections of the states", "program": "our DFT code", "known_error": "In our tests on 61 crystals, our DFT code and VASP agreed within 0.05 eV on a centre and 1 point on a share nine times in ten, but another choice of orbitals often changes a share by 10 to 60% of itself, and typically moves a centre by 0.1 eV, or by 0.3 for an early metal's d and 0.7 for a metal's p."}, "notes": ["Our DFT code projects the states on free atoms' orbitals, made orthogonal by Löwdin's method, and our own script averages over energy, so counts and shares are approximate.", "A shell's centre is the mean energy of the middle 80% of its filled states, over all its element's atoms, and its marks are the means around their 10% and 90% points. Its count includes its share of the bonds, so a formally empty shell has one too.", "Energies are from the valence-band top, and states are counted down to −12 eV, or −17 for S 3p. A shell may have gaps between its marks, so its centre is a mean and needn't be a level. Weight in a distant band can pull a mark far out, and the centre too.", "The shares of the highest filled and the lowest empty state are means over any states that are degenerate with them. Those within 0.3 eV can differ, since a flatter band nearby can outweigh that state.", "The rest of the states lies in shells that aren't named, such as most elements' outer s, or in no orbital, as between the atoms. Most metals' empty p shells aren't projected on, so their neighbours' counts and shares take in part of that weight.", "The remaining notes are on the crystal's structure and ground state.", "r²SCAN puts Cu's and Ag's filled d levels too high, so such a compound's gap is typically 0.6 to 1.1 eV too narrow, and can close."], "structure": {"cell": {"a": 6.137, "b": 3.543, "c": 6.939, "beta": 107.12}, "sites": [["Cu", "2e", 0.1854, 0.25, 0.003], ["Rh", "2e", 0.7501, 0.25, 0.4913], ["S", "2e", 0.1352, 0.25, 0.684], ["S", "2e", 0.3475, 0.25, 0.3221]], "relaxed_in": "r²SCAN", "starting_structure": "a calculated one from the Alexandria database"}, "values": {"filled_shells": {"Cu 3d": {"electrons_per_atom": 9.7, "centre_eV": -1.99, "lower_mark_eV": -3.3, "upper_mark_eV": -1.2}, "Rh 4d": {"electrons_per_atom": 7.8, "centre_eV": -2.5, "lower_mark_eV": -5.4, "upper_mark_eV": -0.6}, "S 3p": {"electrons_per_atom": 4.5, "centre_eV": -3.8, "lower_mark_eV": -6.0, "upper_mark_eV": -0.7}}, "shares_within_0.3_eV_of_the_valence_band_top_percent": {"S 3p": 52, "Rh 4d": 29, "Cu 3d": 15, "the rest": 4}, "shares_within_0.3_eV_of_the_conduction_band_bottom_percent": {"Rh 4d": 42, "S 3p": 21, "Cu 3d": 5, "the rest": 31}, "shares_of_the_highest_filled_state_percent": {"S 3p": 63, "Rh 4d": 19, "Cu 3d": 16, "the rest": 2}, "shares_of_the_lowest_empty_state_percent": {"Rh 4d": 46, "S 3p": 14, "Cu 3d": 6, "the rest": 34}}, "ground_state": {"method": "r²SCAN", "program": "our DFT code", "energy_above_hull_meV_per_atom": 44, "magnetic_order": "none"}, "run_times": {"this_property": ["Our DFT code, r²SCAN single point with density of states (8 atoms, 200 k-points, 1,440-point k-mesh for the density of states): 19 s on 16 vCPUs (AMD EPYC)."]}}